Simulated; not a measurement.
{"series": "Core levels after adsorption of the compounds MF6 on bare monoclinic HfO₂(-111)", "what_changes": "the central atom M", "about": "These values are gathered from the members' own records, and the series may have further members that aren't given here. A pair of members is compared in the methods that have both. The methods disagree on it if two put it in opposite orders, each by more than any stated margin, and it's otherwise too close to tell if one is within that margin. Signs are counted likewise. A percentage is null where the mean size is within the margin. Agreement between methods doesn't show that they're right.", "quantities": [{"quantity": "F 1s binding energy from the clean face's vacuum level, in eV", "methods_and_checks": ["Plane-wave PAW DFT in VASP 6.6.1, as the difference of total energies with and without a core hole, corrected on a surface for the hole's periodic images. Each functional takes the same structure, which r²SCAN+rVV10 in our DFT code relaxed, mostly from a learned potential's proposal. Each element's binding energies are tied to one measured line, so the functionals' agreement on their size shows little, and it's their changes between members that test them. The runs have a frozen core, and on our test molecules r²SCAN's 2p shifts of Al, Si, P and S were on average 6 to 7% larger than all-electron PySCF's, by up to 0.6 eV, and some metals' were off by as large a share or more. A small shift whose initial- and final-state parts nearly cancel can be off by a larger one. A member with unlike atoms of an element gives the sort that its note names. Unless the quantity names an element, that atom can be of another element from one member to the next, as the one that binds comes first. Outside metals each face has its own zero, its vacuum level, so a change of binding energy between faces includes that of their potentials, and spectra wouldn't show it as it stands. Members can differ in their site and coverage, and their own records have the known errors."], "members": [{"member": "SF6", "note": "1s of F in SF6, bonded to S, and to Hf of the surface; its own record has a doubt; its sort is unchecked against measurements. Its energy was slow to settle, probably as electrons drifted into a level that the hole pulls down, so every functional's value may include some or all of that transfer.", "HSE06": 694.21, "PBEsol": 693.97}, {"member": "MoF6", "note": "1s of F in MoF6, bonded to Mo, and to Hf of the surface; its sort is unchecked against measurements", "r²SCAN": 690.83, "HSE06": 690.89, "PBEsol": 690.79}, {"member": "WF6", "note": "1s of F in WF6, bonded to W, and to Hf of the surface; its sort is unchecked against measurements", "r²SCAN": 690.26, "HSE06": 690.22, "PBEsol": 690.22}]}, {"quantity": "shift of the named atom's line from the free molecule's, in eV", "methods_and_checks": ["Plane-wave PAW DFT in VASP 6.6.1, as the difference of total energies with and without a core hole, corrected on a surface for the hole's periodic images. Each functional takes the same structure, which r²SCAN+rVV10 in our DFT code relaxed, mostly from a learned potential's proposal. Each element's binding energies are tied to one measured line, so the functionals' agreement on their size shows little, and it's their changes between members that test them. The runs have a frozen core, and on our test molecules r²SCAN's 2p shifts of Al, Si, P and S were on average 6 to 7% larger than all-electron PySCF's, by up to 0.6 eV, and some metals' were off by as large a share or more. A small shift whose initial- and final-state parts nearly cancel can be off by a larger one. A member with unlike atoms of an element gives the sort that its note names. Unless the quantity names an element, that atom can be of another element from one member to the next, as the one that binds comes first. Outside metals each face has its own zero, its vacuum level, so a change of binding energy between faces includes that of their potentials, and spectra wouldn't show it as it stands. Members can differ in their site and coverage, and their own records have the known errors."], "members": [{"member": "SF6", "note": "1s of F in SF6, bonded to S, and to Hf of the surface; counted from free SF6's F bonded to S; its own record has a doubt; its sort is unchecked against measurements. Its energy was slow to settle, probably as electrons drifted into a level that the hole pulls down, so every functional's value may include some or all of that transfer.", "HSE06": -0.68, "PBEsol": -0.83}, {"member": "WF6", "note": "4f7/2 of W in WF6, bonded to 6 F, and to O of the surface; counted from free WF6's W bonded to 6 F; its own record has a doubt; its sort is unchecked against measurements. Its energy was slow to settle, probably as electrons drifted into a level that the hole pulls down, so every functional's value may include some or all of that transfer.", "r²SCAN": -3.31, "HSE06": -3.33, "PBEsol": -3.2}]}, {"quantity": "shift from the substrate's own line, of a surface atom that the species has changed, in eV", "methods_and_checks": ["Plane-wave PAW DFT in VASP 6.6.1, as the difference of total energies with and without a core hole, corrected on a surface for the hole's periodic images. Each functional takes the same structure, which r²SCAN+rVV10 in our DFT code relaxed, mostly from a learned potential's proposal. Each element's binding energies are tied to one measured line, so the functionals' agreement on their size shows little, and it's their changes between members that test them. The runs have a frozen core, and on our test molecules r²SCAN's 2p shifts of Al, Si, P and S were on average 6 to 7% larger than all-electron PySCF's, by up to 0.6 eV, and some metals' were off by as large a share or more. A small shift whose initial- and final-state parts nearly cancel can be off by a larger one. A member with unlike atoms of an element gives the sort that its note names. Unless the quantity names an element, that atom can be of another element from one member to the next, as the one that binds comes first. Outside metals each face has its own zero, its vacuum level, so a change of binding energy between faces includes that of their potentials, and spectra wouldn't show it as it stands. Members can differ in their site and coverage, and their own records have the known errors."], "members": [{"member": "SF6", "note": "4f7/2 of surface Hf bonded to 6 O, and to F of the species; its sort is unchecked against measurements", "r²SCAN": 0.28, "HSE06": 0.32, "PBEsol": 0.28}, {"member": "MoF6", "note": "4f7/2 of surface Hf bonded to 6 O, and to F of the species; the mean of 1 at -0.05 and 2 at 0.26 in r²SCAN; its sort is unchecked against measurements", "r²SCAN": 0.15, "HSE06": 0.19, "PBEsol": 0.14}, {"member": "WF6", "note": "4f7/2 of surface Hf bonded to 6 O, and to F of the species; its sort is unchecked against measurements", "r²SCAN": 0.16, "HSE06": 0.18, "PBEsol": 0.14}], "agreement": {"margin": 0.1, "all methods": {"on_each_member's_sign": {"agree": 3, "disagree": 0}, "on_each_pair's_order": {"agree": 2, "disagree": 0, "too_close_to_tell": 1}}, "HSE06 against r²SCAN": {"on_each_member's_sign": {"agree": 3, "disagree": 0}, "on_each_pair's_order": {"agree": 2, "disagree": 0, "too_close_to_tell": 1}, "mean_difference": 0.0333, "mean_absolute_difference_as_percent_of_the_mean_size": 16.9, "mean_absolute_difference_in_changes_between_members_as_percent_of_their_mean_size": null}, "PBEsol against r²SCAN": {"on_each_member's_sign": {"agree": 3, "disagree": 0}, "on_each_pair's_order": {"agree": 2, "disagree": 0, "too_close_to_tell": 1}, "mean_difference": -0.01, "mean_absolute_difference_as_percent_of_the_mean_size": 5.1, "mean_absolute_difference_in_changes_between_members_as_percent_of_their_mean_size": null}}}]}